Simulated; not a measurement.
{"formula": "Ni7Zn3", "space_group": "C2/m", "property": "magnetocrystalline anisotropy and orbital moments", "method": {"name": "r²SCAN with spin–orbit coupling, in the projected form, by second variation, summed by tetrahedra, without the spins' canting", "program": "dft", "known_error": "On 20 ferromagnetic metals in our tests, given their measured structures and orders, it had the measured easy direction for 16 and the anisotropy constant within a factor of two for 10, but another order can reverse its sign. r²SCAN has no unique form for spins that can tilt. On 60 random magnets with small cells, in the DFT code but with smearing, older PAW data and coarser k-meshes, the spin–orbit part in its multicollinear form, which we trust less, differed from the projected form's by a median of 21%, and had the other sign for 6."}, "notes": ["The anisotropy field is 2K/M, the magnetic hardness is √(K/μ₀M²), and the bound on the energy product is for a coercivity as large as that field.", "The anisotropy is for 0 K, and includes the dipolar energy. We haven't tested the orbital moments against measurements.", "An element's sites are numbered as they come in the structure.", "The remaining notes are on the crystal's structure and ground state.", "r²SCAN can give a metal moments that are too large, or that the real one lacks, and can choose the wrong order."], "structure": {"cell": {"a": 12.762, "b": 3.598, "c": 4.989, "beta": 104.01}, "sites": [["Ni", "2a", 0, 0, 0], ["Ni", "4i", 0.201, 0, 0.6002], ["Ni", "4i", 0.4007, 0, 0.2002], ["Ni", "4i", 0.4006, 0, 0.6964], ["Zn", "2c", 0, 0, 0.5], ["Zn", "4i", 0.197, 0, 0.1048]], "relaxed_in": "r²SCAN", "starting_structure": "a calculated one from the Alexandria database"}, "values": {"anisotropy_constant_MJ_per_m3": 0.59, "anisotropy_energy_meV_per_magnetic_atom": 0.059, "easy_axis": "[0.09 0 1]", "hard_axis": "a", "direction_is_clear_of_the_k_point_error": true, "anisotropy_field_T": 5.6, "magnetic_hardness_parameter": 3.25, "bound_on_the_energy_product_kJ_per_m3": 14, "spin_magnetisation_T": 0.27, "orbital_moments_μB": {"spins along [0.09 0 1]": {"Ni1": 0.021, "Ni2": 0.021, "Ni3": 0.026, "Ni4": 0.049}, "spins along b": {"Ni1": 0.028, "Ni2": 0.019, "Ni3": 0.025, "Ni4": 0.043}}}, "ground_state": {"method": "r²SCAN", "program": "dft", "energy_above_hull_meV_per_atom": 24, "magnetic_order": "ferromagnetic"}, "notes_on_the_results": {"notes": ["Spin–orbit coupling is added to the collinear state by second variation. In r²SCAN the spin moments within atomic spheres are Ni1 0.44, Ni2 0.33, Ni3 0.37, Ni4 0.55 μB.", "The easiest direction is [0.09 0 1]. Spins along b cost 0.059 meV per magnetic atom more, and along a, the hardest, 0.066. The barrier between the first two is K = 0.59 MJ/m³, to within about 0.08 from the k-points and how they are summed.", "In meV per magnetic atom, the energy along b less that along [0.09 0 1] is made of +0.044 from spin–orbit coupling in second variation with smearing, +0.015 from removing the smearing and +0.000 from the dipolar fields between the atoms (without a sample's shape). Half the change in each element's spin–orbit energy is Ni +0.042, Zn +0.000. That splits what two elements cause together equally between them, and would add up to the first part if second order were exact.", "Orbital moments are means over a site's atoms, projected on orthogonalised (Löwdin) atomic orbitals, in second variation, and positive where parallel to the atom's spin.", "The dipolar part is summed over the spin density of the run without spin–orbit coupling. It leaves out each atom's field on itself, taking an atom to be all the points that lie nearest to it.", "In its projected form, r²SCAN sees the spin density only along the direction that is being tested, so a tilt of the spins away from that direction has no exchange field. Symmetry lets the spins cant when they lie along some of these directions. The projected form leaves out the energy of that canting, which can exceed the whole anisotropy, and reverse its sign.", "The finest k-mesh has 10,935 points. The directions' energies are summed on it by tetrahedra, which have no smearing but converge more slowly with the k-mesh. The density, the spin and orbital moments and the elements' shares have a Gaussian smearing of 0.1 eV. The PAW data and the cutoff, of 528 eV, are the defaults of the DFT code."]}, "run_times": {"this_property": ["r²SCAN single point (10 atoms, 405 k-points, spin-polarised): 16 s on 8 vCPUs (Intel Xeon).", "NumPy and SciPy, dipolar sum over the spin density: 3 s on 8 vCPUs (Intel Xeon).", "r²SCAN single point with force-theorem magnetic anisotropy, continued from the converged state, 2 runs (10 atoms, 405 k-points, spin-polarised): 3.6 min (3,240-point k-mesh for the non-self-consistent bands) and 12 min (10,935-point k-mesh for the non-self-consistent bands) on 8 vCPUs (Intel Xeon).", "Together these used 2.1 vCPU-hours."]}}